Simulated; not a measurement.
{"formula": "K2TlLaBr6", "space_group": "R3", "property": "electric field gradients and quadrupole couplings", "method": {"name": "r²SCAN+rVV10", "program": "dft", "known_error": "In our tests on 74 crystals, 83 quadrupole couplings of various elements lay typically 10% from the measured ones, and within 25% four times in five, though small ones can be far off."}, "notes": ["The gradients are for atoms at rest. Vzz is the tensor's principal value of largest size. A coupling is the size of eQVzz/h, for the isotope's tabulated quadrupole moment Q (Stone, IAEA, INDC(NDS)-0833, 2021). A site's number counts its element's sites in the structure's order.", "Spin–orbit coupling is left out, which can move the gradients at and beside Tl. In our tests it moved some heavy elements' by next to nothing, and Bi's in Bi₂Se₃ by over half.", "We haven't compared a gradient at Tl with measurement, so the known error doesn't cover it.", "The remaining notes are on the crystal's structure and ground state.", "Without spin–orbit coupling, the gap in r²SCAN+rVV10 of a halide of Tl or Pb is typically about 10% too narrow.", "With spin–orbit coupling a gap in r²SCAN+rVV10 is usually too narrow, so it needn't be nearer the real one than the gap without."], "structure": {"cell": {"a": 8.135, "c": 20.445}, "sites": [["K", "3a", 0, 0, 0], ["K", "3a", 0, 0, 0.4861], ["Tl", "3a", 0, 0, 0.2085], ["La", "3a", 0, 0, 0.6971], ["Br", "9b", 0.0028, 0.381, 0.4371], ["Br", "9b", 0.0532, 0.6682, 0.2722]], "relaxed_in": "r²SCAN+rVV10", "starting_structure": "a calculated one from the Alexandria database"}, "values": {"sites": {"K1": {"Vzz_1e21_V_per_m2": 0.75, "asymmetry": 0.0, "isotope": "39K", "quadrupole_coupling_size_MHz": 1.09, "highest_NQR_line_MHz": 0.547}, "K2": {"Vzz_1e21_V_per_m2": 0.64, "asymmetry": 0.0, "isotope": "39K", "quadrupole_coupling_size_MHz": 0.931, "highest_NQR_line_MHz": 0.465}, "Tl": {"Vzz_1e21_V_per_m2": 4.06, "asymmetry": 0.0}, "La": {"Vzz_1e21_V_per_m2": 0.74, "asymmetry": 0.0, "isotope": "139La", "quadrupole_coupling_size_MHz": 3.68, "highest_NQR_line_MHz": 0.788}, "Br1": {"Vzz_1e21_V_per_m2": 6.38, "asymmetry": 0.48, "Vzz_axis": "towards a neighbouring La", "isotope": "79Br", "quadrupole_coupling_size_MHz": 47.7, "highest_NQR_line_MHz": 24.7}, "Br2": {"Vzz_1e21_V_per_m2": 6.56, "asymmetry": 0.1, "Vzz_axis": "at 18° to its shortest bond (to La)", "isotope": "79Br", "quadrupole_coupling_size_MHz": 49.0, "highest_NQR_line_MHz": 24.5}}}, "ground_state": {"method": "r²SCAN+rVV10", "program": "dft", "energy_above_hull_meV_per_atom": 76, "magnetic_order": "none"}, "notes_on_the_results": {"notes": ["By Löwdin's projections, Br1's p orbital along the axis of Vzz holds 1.76 electrons, and the two across it 1.88 each on average; Br2's p orbital along the axis of Vzz holds 1.76 electrons, and the two across it 1.88 each on average. These counts move charge from anions to cations, so they compare only between sites with like neighbours, and to about 0.03 electron. In our tests an imbalance of under 0.2 electron followed the gradient poorly."]}, "run_times": {"this_property": ["r²SCAN+rVV10 single point with electric field gradients (10 atoms, 5×5×5 k-mesh): 35 s on 4 vCPUs (Intel Xeon).", "r²SCAN+rVV10 single point (10 atoms, 5×5×5 k-mesh): 37 s on 4 vCPUs (Intel Xeon).", "Together these used 4.8 vCPU-minutes."]}}